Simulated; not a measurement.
{"formula": "Ca2PtRhO6", "space_group": "C2/m", "property": "surface energy and band edges", "of": {"face": "(1 0 1)", "termination": "2 O, with O at 0.58 Å beneath it as cut"}, "method": {"name": "r²SCAN on a slab, with HSE06 for the band edges that are marked so", "program": "dft", "known_error": "Magnets with a gap are untested, and on ten faces of other crystals ionisation energies were on average 0.8 eV too low in r²SCAN and 0.4 eV off in HSE06, and up to 1.7 and 1.1 too low."}, "notes": ["The slab was started in the crystal's magnetic order, and no other was tried at the face.", "The band edges given are the crystal's own.", "The surface stress is rough: in our test on one face of a metal, it went from 0.8 to 1.9 N/m with the mesh and the thickness.", "The moments are sizes, for each element's outermost atoms, however deep those lie. Each is within a sphere whose radius is about 0.4 of its atom's shortest bond, so a change in that bond at the face changes the value by that alone.", "The cut breaks 15.6 Ca–O (2.46 to 2.49 Å) and 5.2 Rh–O (1.95 Å) bonds per nm², for the two new faces together.", "The slab's atoms weren't shaken in DFT, so any distortion that orders the orbitals at the face may have been missed. In our tests with a U on six faces whose ions have a choice of orbitals, shaking lowered two surface energies, by 12 and 23%.", "The slab is bare and stoichiometric. A learned potential (PET-OMat) chose its cut and starting positions, from which r²SCAN relaxed it, with its middle held. A reconstruction may have been missed.", "The values leave out spin–orbit coupling.", "The remaining notes are on the crystal's structure and ground state.", "The magnetic orders were compared without spin–orbit coupling, which is strong on Rh, and can change which is lowest.", "r²SCAN can choose the wrong magnetic order, or give one to a crystal that really has none."], "caution": "Some of these results are doubtful; see the notes after them.", "values": {"surface_energy_J_per_m2": 1.39, "ionisation_energy_eV": 5.59, "electron_affinity_eV": 5.37, "ionisation_energy_hse06_eV": 6.69, "electron_affinity_hse06_eV": 5.12, "work_function_eV": 5.51, "gap_at_face_eV": 0.0, "tensile_surface_stress_averaged_over_directions_N_per_m": 1.2, "outer_atoms_move_out_from_slab_middle_A": {"O": -0.04}, "moment_within_spheres_of_topmost_atoms_μB": {"Rh": 0.21}, "their_moment_within_spheres_in_the_crystal_μB": {"Rh": 0.47}}, "structure": {"cell": {"a": 9.874, "b": 3.126, "c": 7.289, "beta": 90.42}, "sites": [["Ca", "4i", 0.2489, 0, 0.2572], ["Pt", "2a", 0, 0, 0], ["Rh", "2c", 0, 0, 0.5], ["O", "4i", 0.0776, 0, 0.7475], ["O", "4i", 0.3703, 0, 0.9554], ["O", "4i", 0.3727, 0, 0.5513]], "relaxed_in": "r²SCAN", "starting_structure": "a calculated one, made by putting other elements into a structure from the Materials Project or the Crystallography Open Database and relaxing it with the learned potential PET-OMat", "slab": {"atoms": 120, "thickness_A": 17.5, "surface_cell": {"a": 3.13, "b": 24.63, "gamma": 90.0}}}, "ground_state": {"method": "r²SCAN", "program": "dft", "energy_above_hull_meV_per_atom": 0, "magnetic_order": "antiferromagnetic"}, "notes_on_the_results": {"notes": ["The slab has no gap. That may be because its faces have states of their own, but also because its d or f electrons have filled other orbitals than in the crystal, so all its values are doubtful.", "HSE06 was run on a mesh that is coarse for a slab with no gap, so its band edges are less sure.", "The remaining notes are on the crystal's structure and ground state.", "Without a U, the gap in r²SCAN of a compound with moments on an open d shell can be several times too narrow."]}, "run_times": {"this_property": ["The learned potential PET-OMat, first guess at the structure, which DFT may not use (20 atoms): 10 s on 4 vCPUs (AMD EPYC).", "The learned potential PET-OMat, screening and relaxations of candidate slabs, 5 runs: from 8 s (at most 96 atoms) to 4.3 min (at most 96 atoms, 11 faces) on 16 vCPUs, summing to 9.9 min.", "r²SCAN relaxation in a fixed cell, 11 runs (spin-polarised, cell with vacuum): from 32 s (20 atoms, 64 k-points, 5 steps) to 12 min (120 atoms, 24 k-points, 6 steps) on 16 vCPUs, summing to 46 min.", "r²SCAN relaxation in a fixed cell (220 atoms, 12 k-points, spin-polarised, cell with vacuum, 5 steps): 7.1 min on 32 vCPUs (Intel Xeon).", "r²SCAN single point, 17 runs (spin-polarised): from 17 s (20 atoms, 36 k-points, cell with vacuum) to 13 min (40 atoms, 198 k-points, cell with vacuum) on 16 vCPUs, summing to 82 min.", "r²SCAN single point (20 atoms, 28 k-points, spin-polarised, cell with vacuum): 78 s on 4 vCPUs (Intel Xeon).", "r²SCAN single point (220 atoms, 24 k-points, spin-polarised, cell with vacuum): 11 min on 32 vCPUs (Intel Xeon).", "HSE06 single point with band energies (20 atoms, 54 k-points, bands at 4 k-points, spin-polarised): 2.5 min on 16 vCPUs (Intel Xeon).", "r²SCAN single point with band energies (20 atoms, 54 k-points, bands at 1 k-point, spin-polarised): 30 s on 4 vCPUs (Intel Xeon).", "r²SCAN single point with band energies, 2 runs (spin-polarised): 22 s (20 atoms, 90 k-points, bands at 1 k-point) and 3.9 min (40 atoms, 81 k-points, bands at 47 k-points, cell with vacuum) on 16 vCPUs (Intel Xeon).", "r²SCAN single point with band energies (220 atoms, 24 k-points, bands at 14 k-points, spin-polarised, cell with vacuum): 20 min on 32 vCPUs (Intel Xeon).", "HSE06 single point, 3 runs (spin-polarised, cell with vacuum): from 75 s (20 atoms, 28 k-points) to 18 min (80 atoms, 7 k-points) on 16 vCPUs, summing to 23 min.", "Together these used 65 vCPU-hours.", "These runs were for 4 cuts of its faces together."]}}